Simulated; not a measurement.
{"film": "amorphous In–Ga–Zn oxide (In:Ga:Zn = 3:2:1)", "defect": "one added H", "method": "Plane-wave PAW DFT in VASP 6.6.1, with the potentials In_d, Ga_d_GW, Zn, O and H, at 450 eV, in a periodic amorphous cell of about 72 metal atoms, made self-consistent at the one k-point (¼, ¼, ¼). Each run begins with a rough one in PBEsol, which in a charged cell gives a BRMIX warning, as it starts from neutral atoms. Every run is a single point at a structure that r²SCAN relaxed in our DFT code, in a cell that a learned potential had quenched. A defect's structure is a minimum from a search about one site. It needn't be the lowest there, nor its charge the stable one. The cell has one defect for about 100 O, and a uniform background cancels any charge. Its O are matched to the perfect film's by the least movement, which also names any vacant site, and a distance from the defect is from the nearest of that site and its H. r²SCAN and LAK are meta-GGAs, and HSE06 is a screened hybrid. A quadrupole coupling, as NMR sees it, is C_Q = eQV_zz/h, where V_zz is the largest principal value in size of the electric field gradient at the nucleus, with the atoms at rest and no spin. η is that tensor's asymmetry, from 0 to 1, and near 1 the sign of C_Q means little. Q is 2.85783 for ²H, −25.58 for ¹⁷O, 772 for ¹¹⁵In, 107 for ⁷¹Ga and 122 for ⁶⁷Zn, in mb (Pyykkö, Mol. Phys. 116, 1328, 2018), the last good to 8%. The cores are frozen, so their polarisation is left out. The atoms described are any H, any hydroxyl's O, the nearest metal to any H on metal and, where electrons are trapped, the nearby metal or pair of metals whose spheres gain most s electrons in r²SCAN. Beside an H, those must also match the metals that hold the electrons in our DFT code. If that leaves no O or no metal, the most changed one is added, which is that within 4 Å whose 1s level the defect moves most, up or down. In, Ga and Zn count as bonded to O within 2.65, 2.35 and 2.5 Å, and to H within 2.45, 2.2 and 2.25, and H to O within 1.3.", "film's_making": "The film is modelled by 8 cubic, periodic and stoichiometric cells of 174 atoms, with no surface and no hydrogen of their own. A learned potential cooled each from a melt, at 10 K/ps from 1,900 to 700 K, at no pressure. r²SCAN relaxed the cells to zero pressure, though a cube keeps a shear stress of about 1 GPa, and aged them: it put a vacancy (neutral, and +2) or a proton at each O, or a hydride beside each metal atom, relaxed, undid that and relaxed again, and kept any form that was over 0.04 eV lower with no O–O or metal–metal bond. A wider search can still find lower ones. A sputtered or ALD film isn't made so, and its structure may differ.", "known_errors": "Against PySCF's r²SCAN with all electrons in 11 small molecules, the gradients at In, Ga and Zn were on average 10 to 12% too small with the usual potentials, and 2 to 4% with semicore ones, which free the next s and p shells. With either they were about 4% too small at O, and 3% too large at H. In four cells of amorphous InGaZnO₄, semicore potentials raised In's by 10%, Ga's by 9% and Zn's by 4%. No value here is corrected for that. In five defects' cells with the usual potentials, a cutoff of 600 eV or four k-points moved an element's in r²SCAN by under 1% on average. No larger cell was tried, and no second code has repeated a film.", "lab_check": "Against seven measured couplings of Zn, Ga and O in crystalline oxides and hydroxides, r²SCAN's median miss was 20%, which misses our bar of 15%, LAK's 20% and HSE06's 18%. r²SCAN's were 20 to 26% too small at three Ga, 43% at the one Zn, and up to 17% too large at three O. With semicore potentials, which we tried afterwards, its median miss was 18%. We found none at In or H, or in a film.", "series": "Quadrupole couplings: added H atoms in amorphous In–Ga–Zn oxide (In:Ga:Zn = 3:2:1)", "cell": {"name": "cell 7, site 76", "atoms_with_no_defect": "In36 Ga24 Zn12 O102", "side_Å": 13.07, "film's_density_g/cm³": 6.15}, "charge": "+1", "hydrogen_is": "a hydroxyl", "atoms_within_4_Å_of_the_defect_or_described_below,_by_their_numbers_in_this_cell,_xyz_in_Å": "H 174: 0.00 0.00 0.00; O 99: -0.98 0.01 -0.15; O 172: 1.52 -0.17 0.87; Ga 54: -1.57 0.11 -1.91; In 14: -1.98 1.18 1.42; Zn 63: 1.91 -2.02 0.16; O 86: 0.81 -2.35 -1.45; Ga 40: 2.73 1.26 0.79; O 144: -0.24 0.69 -3.04; In 31: 1.10 0.09 2.94; O 168: 2.09 2.39 -0.48; O 76: -0.63 1.33 3.00; Ga 46: -0.97 -2.83 -1.56; O 84: -0.97 3.32 0.74; O 80: -2.01 -1.60 -2.51; In 4: -1.37 -2.96 1.62; O 154: 0.80 -3.41 1.08; O 157: 2.60 -0.03 -2.62; O 133: -1.21 -1.64 3.18; O 155: -3.41 1.80 -0.05; Ga 57: 1.15 -0.24 -3.70; O 148: -3.44 -0.17 1.92; O 121: -2.07 -3.37 -0.25; In 9: 0.71 3.91 -0.27", "about_this_form": ["The film doesn't go back once this defect is undone, so its changes include a lasting rearrangement."], "nuclei": [{"nucleus": "²H of atom 174", "is": "a hydroxyl's H", "neighbours_(and_how_many_O_each_metal_has)": "nearest O at 0.995 and 1.76 Å; its O has Ga at 1.86 Å (4 O), In at 2.19 Å (6 O)", "C_Q_MHz": {"r²SCAN": 0.209, "LAK": 0.208, "HSE06": 0.209}, "η": {"r²SCAN": 0.07, "LAK": 0.07, "HSE06": 0.07}}, {"nucleus": "¹⁷O of atom 99", "is": "a hydroxyl's O", "neighbours_(and_how_many_O_each_metal_has)": "Ga at 1.86 Å (4 O), In at 2.19 Å (6 O); H at 0.995 Å", "from_the_defect_Å": 1.0, "in_the_perfect_film": "Ga at 1.82 Å (4 O), In at 2.15 Å (6 O), In at 2.36 Å (6 O)", "moved_from_there_Å": 0.54, "in_the_perfect_film_in_r²SCAN": {"C_Q_MHz": 5.93, "η": 0.65}, "C_Q_MHz": {"r²SCAN": 5.85, "LAK": 5.63, "HSE06": 6.05}, "η": {"r²SCAN": 0.83, "LAK": 0.92, "HSE06": 0.8}}, {"nucleus": "⁶⁷Zn of atom 63", "is": "the most changed metal within 4 Å", "neighbours": "O at 1.98, 1.99, 2.01 and 2.01 Å; nearest metal Ga at 3.29 Å", "from_the_defect_Å": 2.78, "in_the_perfect_film": "O at 1.94, 1.97, 1.99 and 2.02 Å; nearest metal Ga at 3.29 Å", "moved_from_there_Å": 0.06, "in_the_perfect_film_in_r²SCAN": {"C_Q_MHz": 13.4, "η": 0.88}, "C_Q_MHz": {"r²SCAN": -11.5, "LAK": -11.6, "HSE06": -11.9}, "η": {"r²SCAN": 0.6, "LAK": 0.63, "HSE06": 0.62}}], "other_atoms_within_4_Å": {"columns": "the atom (and its neighbours), its distance from the defect in Å, C_Q in MHz in the perfect film in r²SCAN, the same here in r²SCAN, LAK and HSE06, and η here in r²SCAN", "rows": ["O 172 (InGaZn) 1.77 5.83 3.84 3.60 4.00 0.22", "Ga 54 (4 O) 2.47 -20.8 -11.8 -11.8 -12.4 0.81", "In 14 (6 O) 2.71 -232 -199 -198 -211 0.63", "O 86 (InGaZn) 2.88 4.45 4.49 4.25 4.67 0.80", "Ga 40 (4 O) 3.11 18.8 19.7 19.5 20.4 0.72", "O 144 (InGa2) 3.12 4.28 3.83 3.57 4.01 0.79", "In 31 (5 O) 3.14 275 267 264 279 0.40", "O 168 (InGaZn) 3.21 6.11 6.07 5.60 6.31 0.39", "O 76 (In3) 3.34 4.12 3.65 3.33 3.93 0.64", "Ga 46 (4 O) 3.38 -25.9 -20.7 -20.8 -21.7 0.82", "O 84 (In4) 3.54 -2.95 -3.23 -2.89 -3.50 0.62", "O 80 (In2Ga2) 3.59 3.29 3.46 3.30 3.56 0.16", "In 4 (5 O, was 6 O) 3.64 -324 -333 -329 -353 0.33", "O 154 (In2GaZn, was InGaZn) 3.67 4.02 1.98 1.91 2.06 0.58", "O 157 (Ga2Zn) 3.69 4.80 4.57 4.26 4.76 0.30", "O 133 (In2Ga) 3.77 -4.94 -3.64 -3.49 -3.75 0.79", "O 155 (In3Ga) 3.86 3.10 3.21 2.98 3.39 0.58", "Ga 57 (4 O) 3.89 18.7 16.0 16.0 16.7 0.02", "O 148 (In3, was In4) 3.94 -1.90 4.36 3.90 4.73 0.27", "O 121 (InGa2) 3.97 6.07 4.80 4.56 4.93 0.19", "In 9 (4 O) 3.99 -154 -141 -139 -148 0.27"]}, "run_times": ["r²SCAN ground state, with core levels and field gradients, in VASP, 2 runs (174 to 175 atoms): 680 to 1,096 s each on 16 vCPUs (AMD EPYC, Intel Xeon).", "LAK ground state, with core levels and field gradients, in VASP (175 atoms): 674 s on 16 vCPUs (Intel Xeon).", "HSE06 ground state, with core levels and field gradients, in VASP (175 atoms): 3,771 s on 16 vCPUs (AMD EPYC)."]}